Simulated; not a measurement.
{"formula": "LaScNi2Si4", "space_group": "Amm2", "property": "Bader charges", "method": {"name": "r²SCAN, with Bader's analysis of the density", "program": "our DFT code", "known_error": "In our tests on over 100 crystals, our DFT code's and VASP's mean charges of an element differed by 0.01 e in the median, and by about 0.3 e at most, in perchlorates, where our DFT code's match a calculation with all the electrons."}, "notes": ["Sites are numbered by element in the order of the structure's list, and are given only where an element's atoms differ by 0.05 e or more.", "A Bader charge is not an oxidation state: in a salt it's usually smaller, and in an alloy it also counts how the atoms share the space.", "Our own script averages the atoms' charges, and gives any maximum of the density on a bond between two like atoms of a non-metal or metalloid to those atoms.", "Electrons between the atoms, as in an electride, count as an atom's unless the density has a maximum there."], "values": {"mean_charges_e": {"La": 1.43, "Sc": 1.62, "Ni": -0.95, "Si": -0.28}, "charges_of_unlike_sites_e": {"Ni1": -1.13, "Ni2": -0.78, "Si1": 0.11, "Si2": -0.61, "Si3": -0.75, "Si4": 0.12}, "mean_basin_volumes_Å3": {"La": 19.8, "Sc": 11.7, "Ni": 15.0, "Si": 17.4}}, "structure": {"cell": {"a": 3.971, "b": 4.025, "c": 16.41}, "sites": [["La", "2a", 0, 0, 0], ["Sc", "2b", 0.5, 0, 0.2137], ["Ni", "2a", 0, 0, 0.783], ["Ni", "2b", 0.5, 0, 0.4253], ["Si", "2a", 0, 0, 0.3509], ["Si", "2a", 0, 0, 0.6501], ["Si", "2b", 0.5, 0, 0.5709], ["Si", "2b", 0.5, 0, 0.8512]], "relaxed_in": "r²SCAN", "starting_structure": "a calculated one from the Open Quantum Materials Database"}, "ground_state": {"method": "r²SCAN", "program": "our DFT code", "energy_above_hull_meV_per_atom": 34, "magnetic_order": "none"}, "run_times": {"this_property": ["Our DFT code, r²SCAN single point with Bader charges (8 atoms, 672 k-points): 44 s on 4 vCPUs (AMD EPYC)."]}}